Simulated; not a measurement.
{"material": "amorphous Hf₀.₇Ge₀.₃O₂ on 4H-SiC", "family": "amorphous insulators on GaN and silicon carbide", "design": {"channel": "4H-SiC", "host": "Hf", "guest": "Ge", "share": 0.3, "nitrogen": 0}, "what": "one periodic stack of amorphous Hf₀.₇Ge₀.₃O₂ and 4H-SiC(0001), with two interfaces", "formula": "Hf23C120Ge10H24O78Si120", "method": "Quenched from the melt with the learned potential PET-MAD, and partly relaxed in r²SCAN with the channel's inner planes held. The barriers use this stack's line-up, HSE06 edges for the channel, and dielectric-dependent PBE0 edges for the vibrating glass. The channel is two mirrored halves, whose backs are capped with hydrogen and face each other across a gap.", "check_against_measurements": {"summary": "Barriers for holes were compared with 18 photoemission values from three groups, mostly of simple oxides on GaN. A change of insulator within one group's values was 0.63 eV off, against 1.03 eV for predicting no change, but among the metal oxides alone it was hardly better than predicting no change. Barriers for electrons failed the same check (1.6 eV off, no better than no change), and oxynitrides, the interface's own dipole and the other properties are unchecked.", "properties": {"barrier for holes": {"bar": "missed, with an error in a change of 0.63 eV, where 0.5 was allowed and predicting no change gives 1.03", "least_change_taken_as_resolved": "0.65 eV"}}, "failed": {"barrier for electrons": "an error in a change of 1.63 eV, against a bar of 0.50 and 1.60 for predicting no change"}}, "known_limit": "Against 12 measured cases on GaN and SiC, ten of this method's conduction edges were within about 0.8 eV, as often high as low. MgO's was about 3 eV too low, and that of an oxide of Al and Ti 1.5 eV too high. So a change in the barrier for electrons between insulators was no better than predicting none.", "caveats": ["By our own rule, a cell is partly crystallised if its cations' strongest Bragg peak is over half a perfect crystal's. Glassy ones have 0.15 to 0.4 of it, and some lie between.", "The hybrid's gaps of these glasses can miss those of real films by about 2 eV either way. Silica's is 9.9 eV against a measured 8.9 (Afanas'ev and Stesmans, 2000), and MgO's barriers on GaN are 2.3 eV for holes and 0.1 for electrons, against a measured 1.2 and 2.8 (Supardan and colleagues, 2019)."], "against_photoemission": "This very pair wasn't compared. In the check's HfO₂ on 4H-SiC, the insulator's conduction edge over the channel's valence edge is 0.23 eV above one group's measured value, and the barrier for holes is 0.57 eV above one group's measured value. This design may miss by another amount.", "quench_ps": 13.8, "partly_crystallised": false, "strongest_bragg_peak_of_the_cations": 0.262, "barriers_ev": {"electrons": 0.928, "holes": 1.984}, "r2scan_gap_at_one_k_point_ev": 0.005, "largest_force_left_ev_angstrom": 0.405, "structure_from_learned_potential": {"lattice_angstrom": [[9.228, 5.328, 0.0], [-9.228, 5.328, 0.0], [0.0, 0.0, 44.555]], "sites_fractional": [["Si", 0.0012, 0.4979, 0.615], ["Si", 0.1675, 0.8331, 0.614], ["Si", 0.0009, 0.999, 0.6143], ["Si", 0.1678, 0.3336, 0.6166], ["Si", 0.3309, 0.6646, 0.6164], ["Si", 0.3337, 0.1673, 0.6148], ["Si", 0.4979, 0.5021, 0.6175], ["Si", 0.6715, 0.8359, 0.6166], ["Si", 0.5015, 0.9986, 0.6146], ["Si", 0.6693, 0.3339, 0.6158], ["Si", 0.8342, 0.6612, 0.618], ["Si", 0.8346, 0.1665, 0.6141], ["C", 0.1673, 0.6654, 0.6007], ["C", 0.335, 0.0008, 0.6003], ["C", 0.1677, 0.1673, 0.6012], ["C", 0.3328, 0.5004, 0.6013], ["C", 0.5007, 0.8306, 0.6022], ["C", 0.5022, 0.3362, 0.602], ["C", 0.6685, 0.6665, 0.6031], ["C", 0.8341, 0.9996, 0.6], ["C", 0.6674, 0.1672, 0.6007], ["C", 0.8341, 0.4981, 0.601], ["C", 0.9984, 0.8302, 0.6015], ["C", 0.002, 0.3325, 0.6009], ["Si", 0.1669, 0.6661, 0.5587], ["Si", 0.3336, 0.0003, 0.5585], ["Si", 0.1668, 0.1671, 0.5589], ["Si", 0.3332, 0.5002, 0.5592], ["Si", 0.5, 0.8323, 0.5592], ["Si", 0.5007, 0.3344, 0.5593], ["Si", 0.6671, 0.6666, 0.5599], ["Si", 0.8331, 0.9996, 0.5584], ["Si", 0.6668, 0.1671, 0.5586], ["Si", 0.8332, 0.4997, 0.559], ["Si", 0.9989, 0.8322, 0.559], ["Si", 0.0006, 0.3333, 0.5588], ["C", 0.1667, 0.5, 0.5446], ["C", 0.3333, 0.8333, 0.5446], ["C", 0.1667, 1.0, 0.5446], ["C", 0.3333, 0.3333, 0.5446], ["C", 0.5, 0.6667, 0.5446], ["C", 0.5, 0.1667, 0.5446], ["C", 0.6667, 0.5, 0.5446], ["C", 0.8333, 0.8333, 0.5446], ["C", 0.6667, 1.0, 0.5446], ["C", 0.8333, 0.3333, 0.5446], ["C", 0.0, 0.6667, 0.5446], ["C", 0.0, 0.1667, 0.5446], ["Si", 0.1667, 0.5, 0.502], ["Si", 0.3333, 0.8333, 0.502], ["Si", 0.1667, 1.0, 0.502], ["Si", 0.3333, 0.3333, 0.502], ["Si", 0.5, 0.6667, 0.502], ["Si", 0.5, 0.1667, 0.502], ["Si", 0.6667, 0.5, 0.502], ["Si", 0.8333, 0.8333, 0.502], ["Si", 0.6667, 1.0, 0.502], ["Si", 0.8333, 0.3333, 0.502], ["Si", 0.0, 0.6667, 0.502], ["Si", 0.0, 0.1667, 0.502], ["C", 0.1667, 0.6667, 0.4879], ["C", 0.3333, 0.0, 0.4879], ["C", 0.1667, 0.1667, 0.4879], ["C", 0.3333, 0.5, 0.4879], ["C", 0.5, 0.8333, 0.4879], ["C", 0.5, 0.3333, 0.4879], ["C", 0.6667, 0.6667, 0.4879], ["C", 0.8333, 0.0, 0.4879], ["C", 0.6667, 0.1667, 0.4879], ["C", 0.8333, 0.5, 0.4879], ["C", 0.0, 0.8333, 0.4879], ["C", 0.0, 0.3333, 0.4879], ["Si", 0.1667, 0.6667, 0.4455], ["Si", 0.3333, 0.0, 0.4455], ["Si", 0.1667, 0.1667, 0.4455], ["Si", 0.3333, 0.5, 0.4455], ["Si", 0.5, 0.8333, 0.4455], ["Si", 0.5, 0.3333, 0.4455], ["Si", 0.6667, 0.6667, 0.4455], ["Si", 0.8333, 0.0, 0.4455], ["Si", 0.6667, 0.1667, 0.4455], ["Si", 0.8333, 0.5, 0.4455], ["Si", 0.0, 0.8333, 0.4455], ["Si", 0.0, 0.3333, 0.4455], ["C", 1.0, 0.5, 0.4315], ["C", 0.1667, 0.8333, 0.4315], ["C", 0.0, 0.0, 0.4315], ["C", 0.1667, 0.3333, 0.4315], ["C", 0.3333, 0.6667, 0.4315], ["C", 0.3333, 0.1667, 0.4315], ["C", 0.5, 0.5, 0.4315], ["C", 0.6667, 0.8333, 0.4315], ["C", 0.5, 1.0, 0.4315], ["C", 0.6667, 0.3333, 0.4315], ["C", 0.8333, 0.6667, 0.4315], ["C", 0.8333, 0.1667, 0.4315], ["Si", 1.0, 0.5, 0.389], ["Si", 0.1667, 0.8333, 0.389], ["Si", 0.0, 0.0, 0.389], ["Si", 0.1667, 0.3333, 0.389], ["Si", 0.3333, 0.6667, 0.389], ["Si", 0.3333, 0.1667, 0.389], ["Si", 0.5, 0.5, 0.389], ["Si", 0.6667, 0.8333, 0.389], ["Si", 0.5, 1.0, 0.389], ["Si", 0.6667, 0.3333, 0.389], ["Si", 0.8333, 0.6667, 0.389], ["Si", 0.8333, 0.1667, 0.389], ["C", 0.1667, 0.6667, 0.3749], ["C", 0.3333, 0.0, 0.3749], ["C", 0.1667, 0.1667, 0.3749], ["C", 0.3333, 0.5, 0.3749], ["C", 0.5, 0.8333, 0.3749], ["C", 0.5, 0.3333, 0.3749], ["C", 0.6667, 0.6667, 0.3749], ["C", 0.8333, 0.0, 0.3749], ["C", 0.6667, 0.1667, 0.3749], ["C", 0.8333, 0.5, 0.3749], ["C", 0.0, 0.8333, 0.3749], ["C", 0.0, 0.3333, 0.3749], ["H", 0.1667, 0.6667, 0.3509], ["H", 0.3333, 0.0, 0.3509], ["H", 0.1667, 0.1667, 0.3509], ["H", 0.3333, 0.5, 0.3509], ["H", 0.5, 0.8333, 0.3509], ["H", 0.5, 0.3333, 0.3509], ["H", 0.6667, 0.6667, 0.3509], ["H", 0.8333, 0.0, 0.3509], ["H", 0.6667, 0.1667, 0.3509], ["H", 0.8333, 0.5, 0.3509], ["H", 0.0, 0.8333, 0.3509], ["H", 0.0, 0.3333, 0.3509], ["Si", 0.0033, 0.5072, 0.9988], ["Si", 0.1646, 0.8346, 0.0006], ["Si", 0.9982, 0.002, 0.9995], ["Si", 0.164, 0.3368, 0.9989], ["Si", 0.3364, 0.6741, 0.9985], ["Si", 0.3339, 0.1653, 0.9979], ["Si", 0.4995, 0.5017, 0.9997], ["Si", 0.6649, 0.835, 0.9999], ["Si", 0.4969, 0.0012, 0.001], ["Si", 0.6673, 0.3373, 0.0012], ["Si", 0.8327, 0.6704, 0.0006], ["Si", 0.8292, 0.1738, 0.9983], ["C", 0.1689, 0.6698, 0.0143], ["C", 0.3309, 0.0011, 0.0147], ["C", 0.1676, 0.1695, 0.0125], ["C", 0.3326, 0.5034, 0.0131], ["C", 0.5009, 0.8362, 0.0147], ["C", 0.4976, 0.334, 0.0139], ["C", 0.665, 0.6685, 0.0145], ["C", 0.8319, 0.005, 0.0132], ["C", 0.6637, 0.1685, 0.0149], ["C", 0.8355, 0.5047, 0.0143], ["C", 0.9991, 0.8366, 0.0149], ["C", 0.9983, 0.3372, 0.0136], ["Si", 0.1672, 0.6669, 0.0562], ["Si", 0.3329, 0.0004, 0.0564], ["Si", 0.1671, 0.1671, 0.0555], ["Si", 0.333, 0.5008, 0.0557], ["Si", 0.5001, 0.8335, 0.0564], ["Si", 0.499, 0.333, 0.0561], ["Si", 0.6663, 0.667, 0.0564], ["Si", 0.833, 0.0012, 0.0557], ["Si", 0.6664, 0.1667, 0.0565], ["Si", 0.8343, 0.501, 0.0563], ["Si", 0.9999, 0.8339, 0.0565], ["Si", 0.9995, 0.334, 0.0558], ["C", 0.1667, 0.5, 0.0705], ["C", 0.3333, 0.8333, 0.0705], ["C", 0.1667, 1.0, 0.0705], ["C", 0.3333, 0.3333, 0.0705], ["C", 0.5, 0.6667, 0.0705], ["C", 0.5, 0.1667, 0.0705], ["C", 0.6667, 0.5, 0.0705], ["C", 0.8333, 0.8333, 0.0705], ["C", 0.6667, 1.0, 0.0705], ["C", 0.8333, 0.3333, 0.0705], ["C", 0.0, 0.6667, 0.0705], ["C", 0.0, 0.1667, 0.0705], ["Si", 0.1667, 0.5, 0.113], ["Si", 0.3333, 0.8333, 0.113], ["Si", 0.1667, 1.0, 0.113], ["Si", 0.3333, 0.3333, 0.113], ["Si", 0.5, 0.6667, 0.113], ["Si", 0.5, 0.1667, 0.113], ["Si", 0.6667, 0.5, 0.113], ["Si", 0.8333, 0.8333, 0.113], ["Si", 0.6667, 1.0, 0.113], ["Si", 0.8333, 0.3333, 0.113], ["Si", 0.0, 0.6667, 0.113], ["Si", 0.0, 0.1667, 0.113], ["C", 0.1667, 0.6667, 0.1272], ["C", 0.3333, 0.0, 0.1272], ["C", 0.1667, 0.1667, 0.1272], ["C", 0.3333, 0.5, 0.1272], ["C", 0.5, 0.8333, 0.1272], ["C", 0.5, 0.3333, 0.1272], ["C", 0.6667, 0.6667, 0.1272], ["C", 0.8333, 0.0, 0.1272], ["C", 0.6667, 0.1667, 0.1272], ["C", 0.8333, 0.5, 0.1272], ["C", 0.0, 0.8333, 0.1272], ["C", 0.0, 0.3333, 0.1272], ["Si", 0.1667, 0.6667, 0.1695], ["Si", 0.3333, 0.0, 0.1695], ["Si", 0.1667, 0.1667, 0.1695], ["Si", 0.3333, 0.5, 0.1695], ["Si", 0.5, 0.8333, 0.1695], ["Si", 0.5, 0.3333, 0.1695], ["Si", 0.6667, 0.6667, 0.1695], ["Si", 0.8333, 0.0, 0.1695], ["Si", 0.6667, 0.1667, 0.1695], ["Si", 0.8333, 0.5, 0.1695], ["Si", 0.0, 0.8333, 0.1695], ["Si", 0.0, 0.3333, 0.1695], ["C", 1.0, 0.5, 0.1835], ["C", 0.1667, 0.8333, 0.1835], ["C", 0.0, 0.0, 0.1835], ["C", 0.1667, 0.3333, 0.1835], ["C", 0.3333, 0.6667, 0.1835], ["C", 0.3333, 0.1667, 0.1835], ["C", 0.5, 0.5, 0.1835], ["C", 0.6667, 0.8333, 0.1835], ["C", 0.5, 1.0, 0.1835], ["C", 0.6667, 0.3333, 0.1835], ["C", 0.8333, 0.6667, 0.1835], ["C", 0.8333, 0.1667, 0.1835], ["Si", 1.0, 0.5, 0.226], ["Si", 0.1667, 0.8333, 0.226], ["Si", 0.0, 0.0, 0.226], ["Si", 0.1667, 0.3333, 0.226], ["Si", 0.3333, 0.6667, 0.226], ["Si", 0.3333, 0.1667, 0.226], ["Si", 0.5, 0.5, 0.226], ["Si", 0.6667, 0.8333, 0.226], ["Si", 0.5, 1.0, 0.226], ["Si", 0.6667, 0.3333, 0.226], ["Si", 0.8333, 0.6667, 0.226], ["Si", 0.8333, 0.1667, 0.226], ["C", 0.1667, 0.6667, 0.2402], ["C", 0.3333, 0.0, 0.2402], ["C", 0.1667, 0.1667, 0.2402], ["C", 0.3333, 0.5, 0.2402], ["C", 0.5, 0.8333, 0.2402], ["C", 0.5, 0.3333, 0.2402], ["C", 0.6667, 0.6667, 0.2402], ["C", 0.8333, 0.0, 0.2402], ["C", 0.6667, 0.1667, 0.2402], ["C", 0.8333, 0.5, 0.2402], ["C", 0.0, 0.8333, 0.2402], ["C", 0.0, 0.3333, 0.2402], ["H", 0.1667, 0.6667, 0.2642], ["H", 0.3333, 0.0, 0.2642], ["H", 0.1667, 0.1667, 0.2642], ["H", 0.3333, 0.5, 0.2642], ["H", 0.5, 0.8333, 0.2642], ["H", 0.5, 0.3333, 0.2642], ["H", 0.6667, 0.6667, 0.2642], ["H", 0.8333, 0.0, 0.2642], ["H", 0.6667, 0.1667, 0.2642], ["H", 0.8333, 0.5, 0.2642], ["H", 0.0, 0.8333, 0.2642], ["H", 0.0, 0.3333, 0.2642], ["O", 0.3886, 0.0255, 0.7979], ["O", 0.5918, 0.0828, 0.9154], ["O", 0.3683, 0.527, 0.767], ["Ge", 0.9651, 0.4669, 0.7928], ["Hf", 0.5754, 0.4742, 0.8259], ["Hf", 0.4865, 0.1529, 0.6741], ["O", 0.5276, 0.2392, 0.7146], ["O", 0.3985, 0.2801, 0.8319], ["Ge", 0.6207, 0.0511, 0.852], ["Ge", 0.4679, 0.664, 0.8682], ["Hf", 0.8685, 0.5017, 0.6822], ["O", 0.9272, 0.6919, 0.7692], ["O", 0.322, 0.6503, 0.8478], ["O", 0.7374, 0.4901, 0.8475], ["O", 0.5888, 0.6715, 0.8244], ["O", 0.7118, 0.6464, 0.908], ["O", 0.1492, 0.5443, 0.9073], ["O", 0.3197, 0.659, 0.654], ["O", 0.9053, 0.2591, 0.9065], ["Hf", 0.3488, 0.0563, 0.7399], ["Hf", 0.8465, 0.6148, 0.8817], ["O", 0.8833, 0.8238, 0.8573], ["O", 0.975, 0.8701, 0.7193], ["Ge", 0.8778, 0.0916, 0.8927], ["Ge", 0.5225, 0.9883, 0.7844], ["Ge", 0.1082, 0.8043, 0.7812], ["O", 0.8355, 0.1583, 0.6507], ["O", 0.3523, 0.6972, 0.9623], ["O", 0.4704, 0.8044, 0.7736], ["O", 0.8191, 0.1941, 0.9626], ["O", 0.6593, 0.8301, 0.9629], ["O", 0.2767, 0.0705, 0.8869], ["Hf", 0.7621, 0.8829, 0.8318], ["Hf", 0.124, 0.3499, 0.9198], ["Hf", 0.4, 0.0822, 0.9248], ["O", 0.1769, 0.3426, 0.6531], ["O", 0.0568, 0.453, 0.7599], ["O", 0.1582, 0.3671, 0.8694], ["Hf", 0.2355, 0.7599, 0.6838], ["O", 0.1533, 0.3407, 0.9628], ["Ge", 0.9659, 0.2994, 0.7326], ["O", 0.8294, 0.6825, 0.9645], ["O", 0.3067, 0.3388, 0.9132], ["O", 0.175, 0.8321, 0.6499], ["O", 0.593, 0.8521, 0.862], ["O", 0.4704, 0.4927, 0.8677], ["O", 0.1412, 0.3318, 0.7199], ["O", 0.7576, 0.9397, 0.9133], ["O", 0.0458, 0.652, 0.7022], ["O", 0.1225, 0.6493, 0.7957], ["O", 0.9801, 0.4118, 0.8283], ["Hf", 0.2668, 0.26, 0.8697], ["O", 0.6216, 0.5126, 0.7814], ["O", 0.0035, 0.805, 0.91], ["O", 0.5497, 0.305, 0.9137], ["O", 0.7862, 0.3754, 0.7817], ["O", 0.4799, 0.5079, 0.6537], ["O", 0.4661, 0.6672, 0.9083], ["O", 0.4893, 0.9937, 0.9647], ["Hf", 0.5179, 0.4763, 0.9208], ["O", 0.1551, 0.8267, 0.9645], ["O", 0.0154, 0.5264, 0.9625], ["O", 0.7841, 0.864, 0.7898], ["O", 0.6696, 0.3255, 0.6535], ["Hf", 0.2658, 0.6385, 0.7555], ["Hf", 0.1012, 0.9092, 0.8626], ["O", 0.6931, 0.8579, 0.6534], ["O", 0.3202, 0.8552, 0.9172], ["O", 0.6924, 0.7287, 0.7366], ["Hf", 0.6413, 0.3574, 0.7511], ["Hf", 0.1062, 0.6896, 0.9304], ["O", 0.9944, 0.002, 0.6508], ["O", 0.3015, 0.638, 0.7119], ["O", 0.2469, 0.8262, 0.753], ["O", 0.8723, 0.4938, 0.9109], ["Hf", 0.8521, 0.8345, 0.9356], ["O", 0.1468, 0.9827, 0.7665], ["O", 0.8918, 0.0633, 0.7037], ["O", 0.8342, 0.6347, 0.6539], ["O", 0.9836, 0.9896, 0.9633], ["O", 0.8515, 0.3395, 0.7126], ["O", 0.7617, 0.5292, 0.7218], ["O", 0.4241, 0.2586, 0.7659], ["O", 0.3517, 0.9643, 0.7006], ["Hf", 0.5935, 0.693, 0.7741], ["O", 0.3402, 0.1493, 0.9615], ["O", 0.9123, 0.1523, 0.7562], ["O", 0.4192, 0.4393, 0.7156], ["O", 0.054, 0.1268, 0.8999], ["Ge", 0.8475, 0.7111, 0.7351], ["O", 0.6465, 0.0093, 0.8127], ["Hf", 0.3223, 0.4827, 0.682], ["Hf", 0.5079, 0.8527, 0.9336], ["Ge", 0.3063, 0.338, 0.7456], ["O", 0.1305, 0.0988, 0.8408], ["O", 0.3422, 0.1712, 0.6514], ["Hf", 0.748, 0.2872, 0.9306], ["O", 0.5668, 0.1057, 0.7539], ["O", 0.9994, 0.4928, 0.6513], ["O", 0.5048, 0.0031, 0.651], ["O", 0.8238, 0.0823, 0.855], ["O", 0.6745, 0.3438, 0.9654], ["O", 0.2381, 0.1555, 0.723], ["O", 0.5025, 0.5005, 0.9633], ["Ge", 0.8509, 0.0155, 0.6672], ["Hf", 0.2539, 0.1219, 0.8025], ["O", 0.0623, 0.6932, 0.8663], ["Hf", 0.1224, 0.5332, 0.86], ["Hf", 0.0276, 0.065, 0.7362], ["O", 0.1827, 0.2327, 0.7759], ["O", 0.1309, 0.8883, 0.8182]]}, "structure_after_r2scan": {"lattice_angstrom": [[9.228, 5.328, 0.0], [-9.228, 5.328, 0.0], [0.0, 0.0, 44.555]], "sites_fractional": [["Si", 0.002, 0.4977, 0.6151], ["Si", 0.1674, 0.8316, 0.6139], ["Si", 0.0015, 0.9979, 0.6149], ["Si", 0.1688, 0.3331, 0.6169], ["Si", 0.3318, 0.6635, 0.616], ["Si", 0.3345, 0.1654, 0.6148], ["Si", 0.4985, 0.5009, 0.6176], ["Si", 0.6725, 0.8347, 0.6168], ["Si", 0.5022, 0.9966, 0.6145], ["Si", 0.6691, 0.3316, 0.6159], ["Si", 0.8347, 0.6601, 0.6182], ["Si", 0.836, 0.1638, 0.6153], ["C", 0.167, 0.6637, 0.6003], ["C", 0.3346, 0.9985, 0.6003], ["C", 0.1674, 0.1653, 0.6015], ["C", 0.3326, 0.4983, 0.6012], ["C", 0.5012, 0.8287, 0.6019], ["C", 0.5018, 0.3343, 0.602], ["C", 0.6679, 0.6645, 0.6031], ["C", 0.8344, 0.9976, 0.6002], ["C", 0.6684, 0.1648, 0.6011], ["C", 0.8334, 0.4958, 0.601], ["C", 0.9977, 0.8287, 0.6015], ["C", 0.0012, 0.3303, 0.6013], ["Si", 0.1672, 0.6662, 0.5586], ["Si", 0.334, 0.0003, 0.5585], ["Si", 0.1672, 0.1672, 0.5591], ["Si", 0.3336, 0.5002, 0.5591], ["Si", 0.5006, 0.8325, 0.5592], ["Si", 0.5011, 0.3346, 0.5594], ["Si", 0.6675, 0.6667, 0.5599], ["Si", 0.8337, 0.9999, 0.5586], ["Si", 0.6676, 0.1671, 0.5589], ["Si", 0.8335, 0.4998, 0.559], ["Si", 0.9992, 0.8325, 0.5591], ["Si", 0.0008, 0.3332, 0.5591], ["C", 0.1667, 0.5, 0.5446], ["C", 0.3333, 0.8333, 0.5446], ["C", 0.1667, 1.0, 0.5446], ["C", 0.3333, 0.3333, 0.5446], ["C", 0.5, 0.6667, 0.5446], ["C", 0.5, 0.1667, 0.5446], ["C", 0.6667, 0.5, 0.5446], ["C", 0.8333, 0.8333, 0.5446], ["C", 0.6667, 1.0, 0.5446], ["C", 0.8333, 0.3333, 0.5446], ["C", 0.0, 0.6667, 0.5446], ["C", 0.0, 0.1667, 0.5446], ["Si", 0.1667, 0.5, 0.502], ["Si", 0.3333, 0.8333, 0.502], ["Si", 0.1667, 1.0, 0.502], ["Si", 0.3333, 0.3333, 0.502], ["Si", 0.5, 0.6667, 0.502], ["Si", 0.5, 0.1667, 0.502], ["Si", 0.6667, 0.5, 0.502], ["Si", 0.8333, 0.8333, 0.502], ["Si", 0.6667, 1.0, 0.502], ["Si", 0.8333, 0.3333, 0.502], ["Si", 0.0, 0.6667, 0.502], ["Si", 0.0, 0.1667, 0.502], ["C", 0.1667, 0.6667, 0.4879], ["C", 0.3333, 0.0, 0.4879], ["C", 0.1667, 0.1667, 0.4879], ["C", 0.3333, 0.5, 0.4879], ["C", 0.5, 0.8333, 0.4879], ["C", 0.5, 0.3333, 0.4879], ["C", 0.6667, 0.6667, 0.4879], ["C", 0.8333, 0.0, 0.4879], ["C", 0.6667, 0.1667, 0.4879], ["C", 0.8333, 0.5, 0.4879], ["C", 0.0, 0.8333, 0.4879], ["C", 0.0, 0.3333, 0.4879], ["Si", 0.1667, 0.6667, 0.4455], ["Si", 0.3333, 0.0, 0.4455], ["Si", 0.1667, 0.1667, 0.4455], ["Si", 0.3333, 0.5, 0.4455], ["Si", 0.5, 0.8333, 0.4455], ["Si", 0.5, 0.3333, 0.4455], ["Si", 0.6667, 0.6667, 0.4455], ["Si", 0.8333, 0.0, 0.4455], ["Si", 0.6667, 0.1667, 0.4455], ["Si", 0.8333, 0.5, 0.4455], ["Si", 0.0, 0.8333, 0.4455], ["Si", 0.0, 0.3333, 0.4455], ["C", 1.0, 0.5, 0.4315], ["C", 0.1667, 0.8333, 0.4315], ["C", 0.0, 0.0, 0.4315], ["C", 0.1667, 0.3333, 0.4315], ["C", 0.3333, 0.6667, 0.4315], ["C", 0.3333, 0.1667, 0.4315], ["C", 0.5, 0.5, 0.4315], ["C", 0.6667, 0.8333, 0.4315], ["C", 0.5, 1.0, 0.4315], ["C", 0.6667, 0.3333, 0.4315], ["C", 0.8333, 0.6667, 0.4315], ["C", 0.8333, 0.1667, 0.4315], ["Si", 1.0, 0.5, 0.389], ["Si", 0.1667, 0.8333, 0.389], ["Si", 0.0, 0.0, 0.389], ["Si", 0.1667, 0.3333, 0.389], ["Si", 0.3333, 0.6667, 0.389], ["Si", 0.3333, 0.1667, 0.389], ["Si", 0.5, 0.5, 0.389], ["Si", 0.6667, 0.8333, 0.389], ["Si", 0.5, 1.0, 0.389], ["Si", 0.6667, 0.3333, 0.389], ["Si", 0.8333, 0.6667, 0.389], ["Si", 0.8333, 0.1667, 0.389], ["C", 0.1667, 0.6667, 0.3749], ["C", 0.3333, 0.0, 0.3749], ["C", 0.1667, 0.1667, 0.3749], ["C", 0.3333, 0.5, 0.3749], ["C", 0.5, 0.8333, 0.3749], ["C", 0.5, 0.3333, 0.3749], ["C", 0.6667, 0.6667, 0.3749], ["C", 0.8333, 0.0, 0.3749], ["C", 0.6667, 0.1667, 0.3749], ["C", 0.8333, 0.5, 0.3749], ["C", 0.0, 0.8333, 0.3749], ["C", 0.0, 0.3333, 0.3749], ["H", 0.1667, 0.6667, 0.3509], ["H", 0.3333, 0.0, 0.3509], ["H", 0.1667, 0.1667, 0.3509], ["H", 0.3333, 0.5, 0.3509], ["H", 0.5, 0.8333, 0.3509], ["H", 0.5, 0.3333, 0.3509], ["H", 0.6667, 0.6667, 0.3509], ["H", 0.8333, 0.0, 0.3509], ["H", 0.6667, 0.1667, 0.3509], ["H", 0.8333, 0.5, 0.3509], ["H", 0.0, 0.8333, 0.3509], ["H", 0.0, 0.3333, 0.3509], ["Si", 0.004, 0.5068, 0.9983], ["Si", 0.165, 0.8344, 0.9998], ["Si", 0.9988, 0.0017, 0.999], ["Si", 0.165, 0.3366, 0.9985], ["Si", 0.3365, 0.6742, 0.9981], ["Si", 0.3343, 0.1659, 0.9977], ["Si", 0.5001, 0.5018, 0.9997], ["Si", 0.6655, 0.8351, 0.9996], ["Si", 0.4971, 0.0016, 0.0008], ["Si", 0.6679, 0.3371, 0.0005], ["Si", 0.8327, 0.67, 0.0003], ["Si", 0.8311, 0.1739, 0.998], ["C", 0.1683, 0.669, 0.014], ["C", 0.3301, 0.0004, 0.0144], ["C", 0.167, 0.1686, 0.0123], ["C", 0.3321, 0.5026, 0.0128], ["C", 0.5006, 0.8356, 0.0144], ["C", 0.4978, 0.3334, 0.0137], ["C", 0.6647, 0.6679, 0.0144], ["C", 0.8319, 0.0041, 0.013], ["C", 0.6639, 0.1678, 0.0146], ["C", 0.8349, 0.5033, 0.0139], ["C", 0.9989, 0.8355, 0.0145], ["C", 0.9986, 0.3363, 0.0133], ["Si", 0.1676, 0.6673, 0.056], ["Si", 0.333, 0.0006, 0.0563], ["Si", 0.1674, 0.1673, 0.0554], ["Si", 0.3333, 0.5011, 0.0556], ["Si", 0.5005, 0.8339, 0.0563], ["Si", 0.4996, 0.3332, 0.056], ["Si", 0.6667, 0.6673, 0.0563], ["Si", 0.8334, 0.0014, 0.0556], ["Si", 0.6669, 0.167, 0.0564], ["Si", 0.8346, 0.5011, 0.0561], ["Si", 0.0004, 0.8342, 0.0563], ["Si", 0.0, 0.3343, 0.0557], ["C", 0.1667, 0.5, 0.0705], ["C", 0.3333, 0.8333, 0.0705], ["C", 0.1667, 1.0, 0.0705], ["C", 0.3333, 0.3333, 0.0705], ["C", 0.5, 0.6667, 0.0705], ["C", 0.5, 0.1667, 0.0705], ["C", 0.6667, 0.5, 0.0705], ["C", 0.8333, 0.8333, 0.0705], ["C", 0.6667, 1.0, 0.0705], ["C", 0.8333, 0.3333, 0.0705], ["C", 0.0, 0.6667, 0.0705], ["C", 0.0, 0.1667, 0.0705], ["Si", 0.1667, 0.5, 0.113], ["Si", 0.3333, 0.8333, 0.113], ["Si", 0.1667, 1.0, 0.113], ["Si", 0.3333, 0.3333, 0.113], ["Si", 0.5, 0.6667, 0.113], ["Si", 0.5, 0.1667, 0.113], ["Si", 0.6667, 0.5, 0.113], ["Si", 0.8333, 0.8333, 0.113], ["Si", 0.6667, 1.0, 0.113], ["Si", 0.8333, 0.3333, 0.113], ["Si", 0.0, 0.6667, 0.113], ["Si", 0.0, 0.1667, 0.113], ["C", 0.1667, 0.6667, 0.1272], ["C", 0.3333, 0.0, 0.1272], ["C", 0.1667, 0.1667, 0.1272], ["C", 0.3333, 0.5, 0.1272], ["C", 0.5, 0.8333, 0.1272], ["C", 0.5, 0.3333, 0.1272], ["C", 0.6667, 0.6667, 0.1272], ["C", 0.8333, 0.0, 0.1272], ["C", 0.6667, 0.1667, 0.1272], ["C", 0.8333, 0.5, 0.1272], ["C", 0.0, 0.8333, 0.1272], ["C", 0.0, 0.3333, 0.1272], ["Si", 0.1667, 0.6667, 0.1695], ["Si", 0.3333, 0.0, 0.1695], ["Si", 0.1667, 0.1667, 0.1695], ["Si", 0.3333, 0.5, 0.1695], ["Si", 0.5, 0.8333, 0.1695], ["Si", 0.5, 0.3333, 0.1695], ["Si", 0.6667, 0.6667, 0.1695], ["Si", 0.8333, 0.0, 0.1695], ["Si", 0.6667, 0.1667, 0.1695], ["Si", 0.8333, 0.5, 0.1695], ["Si", 0.0, 0.8333, 0.1695], ["Si", 0.0, 0.3333, 0.1695], ["C", 1.0, 0.5, 0.1835], ["C", 0.1667, 0.8333, 0.1835], ["C", 0.0, 0.0, 0.1835], ["C", 0.1667, 0.3333, 0.1835], ["C", 0.3333, 0.6667, 0.1835], ["C", 0.3333, 0.1667, 0.1835], ["C", 0.5, 0.5, 0.1835], ["C", 0.6667, 0.8333, 0.1835], ["C", 0.5, 1.0, 0.1835], ["C", 0.6667, 0.3333, 0.1835], ["C", 0.8333, 0.6667, 0.1835], ["C", 0.8333, 0.1667, 0.1835], ["Si", 1.0, 0.5, 0.226], ["Si", 0.1667, 0.8333, 0.226], ["Si", 0.0, 0.0, 0.226], ["Si", 0.1667, 0.3333, 0.226], ["Si", 0.3333, 0.6667, 0.226], ["Si", 0.3333, 0.1667, 0.226], ["Si", 0.5, 0.5, 0.226], ["Si", 0.6667, 0.8333, 0.226], ["Si", 0.5, 1.0, 0.226], ["Si", 0.6667, 0.3333, 0.226], ["Si", 0.8333, 0.6667, 0.226], ["Si", 0.8333, 0.1667, 0.226], ["C", 0.1667, 0.6667, 0.2402], ["C", 0.3333, 0.0, 0.2402], ["C", 0.1667, 0.1667, 0.2402], ["C", 0.3333, 0.5, 0.2402], ["C", 0.5, 0.8333, 0.2402], ["C", 0.5, 0.3333, 0.2402], ["C", 0.6667, 0.6667, 0.2402], ["C", 0.8333, 0.0, 0.2402], ["C", 0.6667, 0.1667, 0.2402], ["C", 0.8333, 0.5, 0.2402], ["C", 0.0, 0.8333, 0.2402], ["C", 0.0, 0.3333, 0.2402], ["H", 0.1667, 0.6667, 0.2642], ["H", 0.3333, 0.0, 0.2642], ["H", 0.1667, 0.1667, 0.2642], ["H", 0.3333, 0.5, 0.2642], ["H", 0.5, 0.8333, 0.2642], ["H", 0.5, 0.3333, 0.2642], ["H", 0.6667, 0.6667, 0.2642], ["H", 0.8333, 0.0, 0.2642], ["H", 0.6667, 0.1667, 0.2642], ["H", 0.8333, 0.5, 0.2642], ["H", 0.0, 0.8333, 0.2642], ["H", 0.0, 0.3333, 0.2642], ["O", 0.398, 0.0177, 0.8039], ["O", 0.5913, 0.0801, 0.9158], ["O", 0.3468, 0.5094, 0.7665], ["Ge", 0.9473, 0.4526, 0.7927], ["Hf", 0.5792, 0.4728, 0.8263], ["Hf", 0.4857, 0.1454, 0.6742], ["O", 0.5056, 0.2234, 0.7146], ["O", 0.397, 0.281, 0.8315], ["Ge", 0.6292, 0.0374, 0.8482], ["Ge", 0.4707, 0.6704, 0.8687], ["Hf", 0.8638, 0.4934, 0.6824], ["O", 0.9192, 0.663, 0.7737], ["O", 0.3241, 0.6491, 0.8475], ["O", 0.7416, 0.4869, 0.8469], ["O", 0.621, 0.6809, 0.8169], ["O", 0.7112, 0.6425, 0.908], ["O", 0.1492, 0.537, 0.9062], ["O", 0.3185, 0.6549, 0.6531], ["O", 0.903, 0.2528, 0.9044], ["Hf", 0.3181, 0.0335, 0.7377], ["Hf", 0.8458, 0.6104, 0.8816], ["O", 0.887, 0.8169, 0.8556], ["O", 0.9629, 0.8426, 0.7241], ["Ge", 0.8793, 0.0864, 0.8906], ["Ge", 0.5103, 0.9699, 0.7841], ["Ge", 0.1041, 0.7854, 0.7844], ["O", 0.8392, 0.1507, 0.6518], ["O", 0.3497, 0.6968, 0.9618], ["O", 0.4588, 0.7875, 0.7727], ["O", 0.8229, 0.193, 0.962], ["O", 0.6602, 0.83, 0.9625], ["O", 0.2777, 0.0711, 0.8876], ["Hf", 0.787, 0.8867, 0.826], ["Hf", 0.1223, 0.3441, 0.9193], ["Hf", 0.3997, 0.0806, 0.9251], ["O", 0.1774, 0.3415, 0.6532], ["O", 0.0326, 0.4444, 0.758], ["O", 0.1559, 0.3603, 0.8673], ["Hf", 0.2288, 0.7475, 0.6827], ["O", 0.1547, 0.3381, 0.9622], ["Ge", 0.9567, 0.2898, 0.7307], ["O", 0.8279, 0.6802, 0.9641], ["O", 0.3107, 0.347, 0.9111], ["O", 0.1693, 0.8249, 0.6496], ["O", 0.6071, 0.8437, 0.8575], ["O", 0.483, 0.508, 0.865], ["O", 0.1399, 0.3462, 0.7199], ["O", 0.7579, 0.9369, 0.9117], ["O", 0.0433, 0.6375, 0.703], ["O", 0.1213, 0.6301, 0.7967], ["O", 0.9668, 0.403, 0.8288], ["Hf", 0.2641, 0.2539, 0.8686], ["O", 0.5955, 0.4816, 0.7806], ["O", 0.0021, 0.8022, 0.9098], ["O", 0.5477, 0.3023, 0.9128], ["O", 0.7656, 0.3518, 0.7825], ["O", 0.4799, 0.5049, 0.6537], ["O", 0.4691, 0.6742, 0.9082], ["O", 0.4871, 0.9939, 0.9646], ["Hf", 0.5197, 0.4726, 0.9213], ["O", 0.1558, 0.825, 0.9636], ["O", 0.0158, 0.5229, 0.9619], ["O", 0.848, 0.9015, 0.7842], ["O", 0.6674, 0.3205, 0.6534], ["Hf", 0.2462, 0.6194, 0.7536], ["Hf", 0.1038, 0.902, 0.8643], ["O", 0.693, 0.8533, 0.6536], ["O", 0.321, 0.8538, 0.9162], ["O", 0.6832, 0.7033, 0.7387], ["Hf", 0.6149, 0.328, 0.7526], ["Hf", 0.1097, 0.6856, 0.9297], ["O", 0.9938, 0.9976, 0.6514], ["O", 0.3087, 0.6391, 0.7108], ["O", 0.2382, 0.8129, 0.754], ["O", 0.8707, 0.4882, 0.9106], ["Hf", 0.8505, 0.8326, 0.9355], ["O", 0.1385, 0.9613, 0.7698], ["O", 0.8777, 0.036, 0.7067], ["O", 0.832, 0.6301, 0.6539], ["O", 0.984, 0.9882, 0.9627], ["O", 0.846, 0.3191, 0.7071], ["O", 0.7548, 0.504, 0.724], ["O", 0.3982, 0.226, 0.7658], ["O", 0.3377, 0.9522, 0.6987], ["Hf", 0.56, 0.6584, 0.7725], ["O", 0.3396, 0.1521, 0.9613], ["O", 0.8952, 0.1512, 0.7562], ["O", 0.4019, 0.4142, 0.7165], ["O", 0.0555, 0.1244, 0.8995], ["Ge", 0.8381, 0.6815, 0.7393], ["O", 0.6541, 0.995, 0.8085], ["Hf", 0.3232, 0.4779, 0.6826], ["Hf", 0.51, 0.8557, 0.9336], ["Ge", 0.2691, 0.3044, 0.7439], ["O", 0.1294, 0.0879, 0.8411], ["O", 0.3436, 0.1657, 0.6513], ["Hf", 0.7505, 0.2833, 0.9302], ["O", 0.5399, 0.0827, 0.7532], ["O", 0.0003, 0.4944, 0.6513], ["O", 0.5043, 0.9973, 0.6508], ["O", 0.8342, 0.075, 0.8522], ["O", 0.6722, 0.339, 0.9645], ["O", 0.1928, 0.1238, 0.7249], ["O", 0.502, 0.4997, 0.9633], ["Ge", 0.8507, 0.0059, 0.6693], ["Hf", 0.2563, 0.1086, 0.8035], ["O", 0.0629, 0.6849, 0.8684], ["Hf", 0.1217, 0.5269, 0.8585], ["Hf", 0.9782, 0.0182, 0.747], ["O", 0.1623, 0.2096, 0.7774], ["O", 0.1366, 0.8734, 0.8209]]}, "definitions": "The barrier for holes is the channel's valence edge less the insulator's, and that for electrons is the insulator's conduction edge less the channel's. By our own rule, the glass's valence edge passes over one filled level for every 20 anions, which in oxides usually puts it 0.2 to 0.7 eV under the highest, and with nitrogen can put it further. Its conduction edge passes over up to as many empty levels that are spread over fewer than ten atoms.", "run_times": ["r²SCAN and HSE06 on the channel's crystal (8 atoms): 8 s on 16 vCPUs (Intel Xeon).", "melt, quench and vibrations of the glass with PET-MAD, 6 runs (102 atoms): 838 to 933 s each on 4 vCPUs (Intel Xeon).", "r²SCAN relaxation of the glass in the DFT code, 6 runs (102 atoms): 213 to 309 s each on 16 vCPUs (AMD EPYC).", "levels of the glass in the DFT code, once with HSE06 and twice with dielectric-dependent PBE0, 6 runs (102 atoms): 456 to 827 s each on 16 vCPUs (AMD EPYC, Intel Xeon).", "melt and quench of the insulator on the channel with PET-MAD, 10 runs (279 atoms): 1,202 to 2,588 s each on 16 vCPUs (AMD EPYC, Intel Xeon).", "r²SCAN relaxation of the stack in the DFT code, 10 runs (375 atoms): 225 to 1,147 s each on 16 vCPUs (Intel Xeon)."]}